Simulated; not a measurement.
{"formula": "SrNi6Al12", "space_group": "R-3m", "property": "plasma frequency and Fermi velocity", "method": {"name": "r²SCAN", "program": "The DFT code and BoltzTraP2 26.3.1", "known_error": "In our tests on 28 metals, its plasma frequencies missed the measured ones by 13% in the median and were mostly too high, most of all in the magnets Fe and FeSn, at 1.7 and 2.6 times the measured."}, "notes": ["BoltzTraP2 interpolated the bands from 595 irreducible k-points. The sums over the Fermi surface are at 300 K, without spin–orbit coupling. The plasma frequency is Drude's, unscreened. All electrons are taken to have one mean free path λ, which isn't calculated. Correlations that make electrons heavier are left out."], "values": {"plasma_frequency_eV": 2.55, "rms_fermi_velocity_1e5_m_per_s": 3.53, "resistivity_times_mean_free_path_1e-16_ohm_m2": 30.0, "lowest_plasma_frequency_eV": 2.25, "highest_plasma_frequency_eV": 3.05, "resistivity_times_mean_free_path_along_best_axis_1e-16_ohm_m2": 22.9, "resistivity_times_mean_free_path_along_worst_axis_1e-16_ohm_m2": 35.5}, "structure": {"cell": {"a": 10.957, "c": 8.365}, "sites": [["Sr", "3a", 0, 0, 0], ["Ni", "18h", 0.1407, 0.8593, 0.5914], ["Al", "18g", 0.3786, 0, 0.5], ["Al", "18h", 0.0889, 0.9111, 0.3358]], "relaxed_in": "r²SCAN", "starting_structure": "a calculated one from the Alexandria database"}, "ground_state": {"method": "r²SCAN", "program": "dft", "energy_above_hull_meV_per_atom": 100, "magnetic_order": "none"}, "notes_on_the_results": {"notes": ["The plasma frequency is 2.25 eV in the ab plane and 3.05 along c, with a root mean square of 2.55. On their own k-mesh, these sums have 0.30 states per eV and atom at the Fermi level.", "The resistivity times λ is 35.5 × 10⁻¹⁶ Ω m² in the ab plane and 22.9 along c, with a harmonic mean of 30.0."]}, "run_times": {"this_property": ["r²SCAN single point with band energies, 7 runs (19 atoms, 176 k-points): from 7 s (bands at 44 k-points) to 68 s (bands at 595 k-points) on 16 vCPUs, summing to 3.6 min.", "BoltzTraP2, band interpolation and Boltzmann transport, 4 runs (19 atoms): from 2 s (5 bands, 44 irreducible k-points) to 5 s (6 bands, 595 irreducible k-points) on 4 vCPUs (AMD EPYC), summing to 14 s.", "Together these used 59 vCPU-minutes."]}}